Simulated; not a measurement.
{"formula": "Co2(TeO3)Cl2", "space_group": "P2_1/m", "property": "band gap", "method": {"name": "HSE06, without phonons or spin–orbit coupling, but for the values that name the coupling", "program": "dft", "known_error": "In our tests on 44 magnetic insulators of 3d metals, HSE06 missed the measured gap, mostly an edge of absorption, by 0.7 eV on average, and was usually too wide."}, "notes": ["Whether the gap is direct is judged in the zone of the magnetic cell, which is twice as large as the crystal's primitive cell and folds its bands.", "Excitations within a partly filled d shell can absorb light far below this gap.", "That is with the moments along c, and is only an estimate, since a magnet's band edges may be other states in the two methods.", "The remaining notes are on the crystal's structure and ground state.", "r²SCAN+U+rVV10 can choose the wrong magnetic order, or give one to a crystal that really has none."], "values": {"band_gap_eV": 4.12, "gap_type": "indirect", "least_direct_gap_eV": 4.18, "band_gap_with_spin_orbit_eV": 4.11, "sizes_of_the_largest_moments_within_atomic_spheres_μB": {"Co": 2.6}}, "structure": {"cell": {"a": 5.077, "b": 6.697, "c": 8.075, "beta": 106.44}, "sites": [["Co", "2a", 0, 0, 0], ["Co", "2e", 0.2557, 0.25, 0.7932], ["Te", "2e", 0.6023, 0.25, 0.2555], ["Cl", "2e", 0.1594, 0.25, 0.4924], ["Cl", "2e", 0.7441, 0.25, 0.7868], ["O", "2e", 0.2575, 0.25, 0.0705], ["O", "4f", 0.2442, 0.5408, 0.8409]], "relaxed_in": "r²SCAN+U+rVV10 (U = 2.3 eV on Co)", "starting_structure": "a calculated one from the Materials Project"}, "ground_state": {"method": "r²SCAN+U+rVV10", "program": "dft", "energy_above_hull_meV_per_atom": 0, "band_gap_eV": 3.07, "band_gap_with_spin_orbit_eV": 3.06, "magnetic_order": "antiferromagnetic"}, "notes_on_the_results": {"notes": ["The gap with spin–orbit coupling is HSE06's, less the 0.01 eV that the coupling takes from the gap in r²SCAN+U+rVV10 on this structure."]}, "run_times": {"this_property": ["HSE06 single point with band energies (32 atoms, 18 k-points, bands at 7 k-points, spin-polarised): 2.5 min on 32 vCPUs (AMD EPYC)."]}}